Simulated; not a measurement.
{"formula": "Ta3Mn2Fe", "space_group": "P4/mmm", "property": "magnetic moments under pressure", "method": {"name": "r²SCAN, from cells of slightly less and more volume with the shape and atoms relaxed, at 0 K", "program": "dft", "known_error": "In our tests of r²SCAN on three strongly magnetic metals, the net moment's fall with pressure was within 12% of the measured one in two of them, but three times too small in YFe₂, and in 29 crystals whose d ln m/d ln V was 1 or more, another meta-GGA found no magnetic order in half, and typically differed by a factor of two in the rest."}, "notes": ["The values leave out spin–orbit coupling.", "The remaining notes are on the crystal's structure and ground state.", "r²SCAN puts the magnetic metals Cr, Fe and Co too low in energy beside many of their compounds, so one that has been made can seem unstable, most of all where that element is among its competing phases.", "r²SCAN can give a metal moments that are too large, or that the real one lacks, and can choose the wrong order."], "caution": "The crystal's structure or ground state is in some doubt; see the notes after the results.", "values": {"log_moment_slope_with_log_volume": 2.39, "hydrostatic_bulk_modulus_GPa": 240}, "structure": {"cell": {"a": 3.053, "c": 9.123}, "sites": [["Ta", "1a", 0, 0, 0], ["Ta", "2g", 0, 0, 0.3325], ["Mn", "2h", 0.5, 0.5, 0.1671], ["Fe", "1d", 0.5, 0.5, 0.5]], "relaxed_in": "r²SCAN", "starting_structure": "a calculated one from the Alexandria database"}, "ground_state": {"method": "r²SCAN", "program": "dft", "energy_above_hull_meV_per_atom": 26, "magnetic_order": "ferromagnetic", "kind_of_order_is_decided_in_this_method": false}, "notes_on_the_results": {"notes": ["With 2% less and more volume (steps of 0.02 in ln V), and the shape and atoms relaxed, in the same magnetic order, the pressure changes by +5.00 and −4.61 GPa, which is a bulk modulus of 240 GPa. Each 1% of volume changes a by 0.33% and c by 0.34%.", "The integral of the spin density's size, which is 0.36 μB per atom, changes by −4.64% when squeezed and by +4.92% when stretched, so d ln m/d ln V is 2.39. The net moment changes by −0.031 and +0.027 μB per formula unit.", "The remaining notes are on the crystal's structure and ground state.", "The magnetic order is undecided, since the lowest states are too close to rank with confidence."]}, "run_times": {"this_property": ["r²SCAN relaxation in a fixed cell, 7 runs (6 atoms, 1,014 k-points, spin-polarised): from 12 s (3 steps) to 19 s (4 steps) on 16 vCPUs, summing to 95 s."]}}